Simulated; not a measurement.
{"material": "amorphous SiO₂/largely crystalline HfO₂ with an oxide layer of 75% Mg and 25% Sc", "family": "dipole layers between amorphous silica and largely crystalline hafnia", "design": {"dopant": "Mg", "codopant": "Sc", "share": 25}, "added_cations_1e14_per_cm2": {"Mg": 5.44, "Sc": 1.81}, "method": "Learned potentials made this structure. NEP89 quenched the two films, and PET-MAD relaxed them, and then, with every mass set to 25 u, melted the middle of the stack at 5000 K, held it at 3200 K for 4.5 ps, cooled it to 1400 K in 9 ps and then to 100 K, and relaxed it. r²SCAN at 500 eV (PAW, Γ point, dipole correction) then relaxed it for up to 12 steps, towards 0.12 eV/Å. Atoms tagged 0 stayed where the potentials put them, and those tagged 2 moved as one body. The undoped stacks' and crystalline oxides' values were calculated beforehand in the DFT code, with the same PAW files. A threshold shift is the vacuum step of a blank, which is the same stack with a layer of HfO₂, less this stack's.", "check_against_measurements": "This method missed its check: for six elements, differences between mean shifts were 0.32 V off, where 0.25 was allowed and predicting no change gives 0.44. That supports a large change's direction, and not its size. The other quantities are unchecked. Measured with Sc alone, in other stacks: −0.05 V for a whole film of its oxide, with fixed charge taken out (Adachi et al., ECS Transactions 11(4), 157, 2007).", "limits": "There is no silicon channel, gate metal or fixed charge, and the layer was put at the interface by hand. The potentials have no explicit long-range electrostatics. PET-MAD's energies favour large dipoles more than r²SCAN's do, so it probably exaggerates differences between layers. The slab's free faces can set its gap. The melt's height is fixed by an assumed volume for each oxide, which the added thickness mostly repeats.", "note": "This is one small glass. Its step scatters from glass to glass by 0.6 to 1.2 V, depending on the layer, so only the mean of many is a prediction. A state's shares are as the DFT code divides it among the atoms, and another division would give other shares.", "zero_of_the_shifts": "The blank only adds HfO₂ to HfO₂, which should shift nothing, yet its vacuum step lies 0.26 ± 0.05 V from that of the stack with no layer, for an unknown cause. So the zero of these shifts is unsure by about that much, and those from the blank were mostly more negative than the measured ones.", "threshold_shift_of_all_cells_V": {"mean": -0.385, "standard_error": 0.079, "cells": 128, "mean_from_the_stack_with_no_layer": -0.121}, "r2SCAN": {"vacuum_step_hafnia_less_silica_eV": -1.97, "slab_gap_eV": 3.554, "highest_filled_state_shares": {"Si": 0.03, "O": 0.95, "Hf": 0.01, "Sc": 0.0, "Mg": 0.01}, "lowest_empty_state_shares": {"Si": 0.0, "O": 0.4, "Hf": 0.6, "Sc": 0.0, "Mg": 0.0}, "threshold_shift_V": 0.49, "largest_force_left_eV_per_angstrom": 1.476, "dopants": {"Mg": {"effective_coordination_number": 3.83, "oxygen_bond_angstrom": 2.013, "share_of_its_oxygens_on_Si": 0.68, "share_of_its_oxygens_on_Hf": 0.47}, "Sc": {"effective_coordination_number": 4.48, "oxygen_bond_angstrom": 2.034, "share_of_its_oxygens_on_Si": 0.5, "share_of_its_oxygens_on_Hf": 0.5}}, "Si_O_Si_bridges": 40, "oxygens_on_one_Si": 16, "O_O_bonds": 0}, "structure_from_the_learned_potentials": {"cell_angstrom": [10.5, 10.5, 28.0], "elements": "Si O Si O O O O O O Si O O Si O O O Si O O O Si O O O Si O O O O O Si O Si Si Si Si Si Si O O O O O Si Si O O O Si O O Si O Si Si O O Si O Si O O O O Si O O O O O Si O O Hf O O O O O O O O Hf Hf O Hf O O Hf O O O O O O O O O Hf Hf Hf Hf Hf Hf Hf O Hf O O O O O Hf Hf Hf Hf O O O Hf O O O Hf O O O Hf O O O O O Hf Hf O O O O Hf O Hf O O O Sc Mg Sc O Mg O Mg O O O Mg O O O Mg Mg", "tags": "00101001100001000111111100000101000011100011011011010110011001000110111021122122111211212121211222121211122111121121221122221122221212211212122111111111111111111", "positions_angstrom": [[4.132, 8.754, 5.877], [2.688, 8.373, 5.175], [1.538, 5.907, 13.909], [7.721, 10.191, 6.238], [4.831, 6.103, 13.651], [3.812, 10.216, 6.485], [1.936, 1.716, 5.996], [1.982, 2.724, 10.305], [3.739, 7.743, 9.679], [5.612, 3.394, 6.589], [0.353, 2.418, 8.085], [10.269, 0.332, 6.591], [8.254, 7.881, 8.412], [6.876, 3.962, 10.506], [8.756, 3.938, 7.848], [3.432, 5.638, 8.295], [9.342, 2.672, 8.679], [1.134, 0.254, 10.27], [8.435, 5.486, 11.589], [5.828, 1.648, 10.072], [4.828, 8.059, 10.84], [4.458, 3.972, 10.756], [8.357, 3.076, 12.549], [1.649, 6.121, 10.012], [0.407, 1.832, 6.547], [3.043, 1.366, 8.265], [9.001, 9.326, 8.395], [4.945, 4.82, 6.166], [0.233, 7.231, 5.497], [2.492, 7.192, 14.085], [9.237, 6.753, 5.935], [0.231, 8.723, 11.88], [8.638, 3.799, 6.221], [2.546, 6.866, 8.92], [3.883, 5.871, 6.74], [1.753, 7.31, 6.022], [9.871, 8.021, 13.04], [5.215, 2.742, 15.118], [3.596, 0.666, 10.833], [9.83, 2.774, 5.72], [2.514, 5.866, 5.845], [5.71, 3.415, 8.193], [9.131, 0.299, 11.451], [0.163, 10.386, 11.575], [7.04, 8.724, 6.019], [5.822, 1.219, 15.525], [0.002, 6.556, 13.62], [8.46, 1.379, 8.201], [5.608, 3.239, 9.813], [5.839, 0.599, 12.49], [4.424, 7.41, 6.765], [7.698, 6.912, 11.322], [5.634, 8.903, 5.215], [4.104, 7.521, 13.745], [8.334, 3.909, 11.207], [9.16, 6.843, 7.558], [8.917, 5.226, 5.507], [2.402, 1.245, 9.854], [8.199, 7.429, 9.909], [3.354, 1.25, 6.696], [6.888, 8.104, 7.541], [8.316, 7.778, 12.553], [7.098, 3.296, 5.924], [4.581, 2.198, 6.185], [8.854, 0.055, 7.351], [0.716, 0.476, 13.016], [5.569, 9.46, 10.449], [1.863, 7.658, 7.642], [6.055, 6.931, 11.166], [3.784, 2.456, 14.507], [5.197, 0.461, 10.99], [8.114, 7.74, 5.272], [9.131, 1.559, 22.77], [6.852, 1.564, 17.31], [8.051, 5.11, 18.968], [6.322, 1.556, 22.821], [9.132, 5.061, 22.768], [8.018, 8.54, 19.171], [1.392, 3.307, 21.009], [3.887, 8.557, 22.772], [5.205, 8.759, 18.584], [1.42, 5.007, 15.279], [1.518, 8.554, 17.519], [10.426, 10.306, 22.397], [8.144, 5.097, 15.455], [4.135, 3.349, 18.622], [3.882, 1.564, 22.766], [5.333, 4.938, 18.753], [7.759, 1.558, 21.298], [5.229, 1.47, 18.479], [3.923, 6.806, 20.812], [8.648, 1.378, 14.546], [9.137, 8.559, 22.771], [8.015, 3.162, 17.191], [2.813, 5.039, 19.108], [3.879, 5.061, 22.772], [6.321, 5.057, 22.822], [3.916, 3.314, 20.812], [6.979, 5.152, 17.116], [5.176, 6.808, 22.397], [10.27, 0.346, 14.764], [2.51, 5.059, 21.296], [9.404, 3.334, 18.696], [9.452, 6.846, 18.715], [4.278, 6.75, 18.605], [6.642, 3.308, 21.008], [10.428, 6.808, 22.393], [0.067, 8.611, 18.918], [10.483, 1.476, 18.814], [0.136, 10.203, 16.878], [7.988, 1.511, 19.151], [9.168, 3.306, 20.814], [1.502, 5.088, 17.421], [1.436, 1.63, 17.376], [7.758, 5.058, 21.297], [3.958, 10.332, 18.758], [9.171, 10.306, 20.813], [1.072, 5.058, 22.819], [8.226, 7.007, 17.098], [9.3, 10.292, 18.648], [1.071, 1.557, 22.825], [6.328, 8.559, 22.823], [6.645, 10.307, 21.005], [5.171, 3.308, 22.395], [6.156, 3.467, 14.033], [7.774, 10.272, 17.187], [6.647, 6.809, 21.011], [5.179, 10.306, 22.396], [1.395, 10.308, 21.009], [3.921, 10.304, 20.814], [0.085, 5.158, 18.938], [9.171, 6.809, 20.811], [2.692, 10.295, 17.199], [2.514, 8.559, 21.298], [2.508, 1.558, 21.298], [2.751, 1.591, 19.158], [5.7, 6.746, 17.106], [1.398, 6.81, 21.003], [0.287, 6.88, 16.984], [10.422, 3.306, 22.398], [0.282, 3.398, 17.248], [7.763, 8.558, 21.299], [1.078, 8.556, 22.82], [2.722, 8.6, 19.183], [1.966, 4.722, 12.858], [2.43, 4.48, 10.841], [8.121, 3.399, 14.463], [6.84, 8.429, 17.482], [4.642, 8.714, 14.695], [4.959, 0.013, 14.161], [9.758, 8.802, 14.473], [7.875, 1.144, 12.614], [5.492, 3.469, 16.617], [2.767, 3.318, 17.163], [4.044, 8.211, 12.233], [9.405, 6.627, 15.482], [2.788, 6.87, 17.271], [1.112, 1.718, 15.389], [9.384, 3.198, 10.194], [2.052, 3.216, 14.502], [5.4, 4.643, 12.595]]}, "structure_after_r2SCAN": {"cell_angstrom": [10.5, 10.5, 28.0], "elements": "Si O Si O O O O O O Si O O Si O O O Si O O O Si O O O Si O O O O O Si O Si Si Si Si Si Si O O O O O Si Si O O O Si O O Si O Si Si O O Si O Si O O O O Si O O O O O Si O O Hf O O O O O O O O Hf Hf O Hf O O Hf O O O O O O O O O Hf Hf Hf Hf Hf Hf Hf O Hf O O O O O Hf Hf Hf Hf O O O Hf O O O Hf O O O Hf O O O O O Hf Hf O O O O Hf O Hf O O O Sc Mg Sc O Mg O Mg O O O Mg O O O Mg Mg", "tags": "00101001100001000111111100000101000011100011011011010110011001000110111021122122111211212121211222121211122111121121221122221122221212211212122111111111111111111", "positions_angstrom": [[4.132, 8.754, 5.877], [2.688, 8.373, 5.175], [1.519, 5.869, 13.537], [7.721, 10.191, 6.238], [4.919, 5.903, 13.514], [3.812, 10.216, 6.485], [1.936, 1.716, 5.996], [1.956, 2.568, 10.331], [3.602, 7.696, 9.838], [5.612, 3.394, 6.589], [0.353, 2.418, 8.085], [10.269, 0.332, 6.591], [8.254, 7.881, 8.412], [6.919, 3.211, 10.677], [8.756, 3.938, 7.848], [3.432, 5.638, 8.295], [9.342, 2.672, 8.679], [0.956, 0.187, 9.937], [8.164, 5.306, 11.35], [5.536, 1.406, 9.671], [4.827, 7.996, 10.819], [4.491, 3.836, 10.619], [8.692, 3.023, 12.609], [1.577, 6.073, 9.9], [0.407, 1.832, 6.547], [3.043, 1.366, 8.265], [9.001, 9.326, 8.395], [4.945, 4.82, 6.166], [0.233, 7.231, 5.497], [2.568, 7.085, 13.875], [9.237, 6.753, 5.935], [-0.057, 8.652, 11.407], [8.638, 3.799, 6.221], [2.546, 6.866, 8.92], [3.883, 5.871, 6.74], [1.753, 7.31, 6.022], [9.821, 7.909, 12.663], [4.948, 2.539, 14.593], [3.432, 0.361, 10.7], [9.83, 2.774, 5.72], [2.514, 5.866, 5.845], [5.71, 3.415, 8.193], [8.914, 0.318, 11.14], [-0.069, 10.328, 11.191], [7.04, 8.724, 6.019], [5.156, 0.948, 15.066], [0.062, 6.501, 13.074], [8.46, 1.379, 8.201], [5.598, 3.012, 9.744], [5.744, 0.521, 12.17], [4.424, 7.41, 6.765], [7.543, 6.763, 11.21], [5.634, 8.903, 5.215], [4.207, 7.294, 13.72], [8.377, 3.714, 11.236], [9.16, 6.843, 7.558], [8.917, 5.226, 5.507], [2.303, 1.121, 9.759], [8.128, 7.433, 9.901], [3.354, 1.25, 6.696], [6.888, 8.104, 7.541], [8.207, 7.53, 12.5], [7.098, 3.296, 5.924], [4.581, 2.198, 6.185], [8.854, 0.055, 7.351], [0.553, 0.312, 12.619], [5.546, 9.316, 10.246], [1.863, 7.658, 7.642], [5.929, 6.802, 11.024], [3.658, 2.902, 13.678], [5.051, 0.297, 10.715], [8.114, 7.74, 5.272], [8.527, 1.409, 22.213], [6.311, 1.379, 16.832], [7.46, 4.958, 18.358], [5.718, 1.406, 22.263], [8.528, 4.911, 22.21], [7.436, 8.393, 18.636], [0.788, 3.158, 20.451], [3.284, 8.407, 22.214], [4.602, 8.552, 17.972], [1.172, 4.938, 14.823], [0.95, 8.413, 16.986], [9.822, 10.156, 21.839], [7.821, 4.972, 15.049], [3.6, 3.159, 18.105], [3.278, 1.414, 22.209], [4.751, 4.736, 18.292], [7.156, 1.408, 20.74], [4.656, 1.29, 17.959], [3.319, 6.657, 20.254], [8.284, 1.031, 14.24], [8.534, 8.41, 22.213], [7.581, 2.917, 16.586], [2.23, 4.875, 18.576], [3.275, 4.911, 22.214], [5.717, 4.907, 22.264], [3.313, 3.165, 20.254], [6.484, 4.958, 16.519], [4.572, 6.658, 21.84], [10.024, 0.207, 14.31], [1.907, 4.909, 20.738], [8.886, 3.201, 18.148], [8.806, 6.743, 18.138], [3.727, 6.538, 18.103], [6.038, 3.158, 20.45], [9.825, 6.658, 21.835], [-0.53, 8.464, 18.361], [9.876, 1.353, 18.314], [-0.374, 10.143, 16.424], [7.372, 1.362, 18.613], [8.564, 3.157, 20.256], [0.954, 4.966, 16.92], [0.899, 1.477, 16.93], [7.155, 4.908, 20.739], [3.413, 10.131, 18.198], [8.567, 10.156, 20.256], [0.469, 4.909, 22.261], [7.62, 6.978, 16.482], [8.678, 10.109, 18.107], [0.468, 1.407, 22.267], [5.724, 8.41, 22.265], [6.042, 10.157, 20.448], [4.568, 3.158, 21.837], [6.228, 3.057, 13.731], [7.163, 10.094, 16.651], [6.043, 6.659, 20.453], [4.575, 10.156, 21.838], [0.792, 10.158, 20.451], [3.318, 10.155, 20.257], [-0.522, 5.023, 18.39], [8.568, 6.66, 20.253], [2.18, 10.104, 16.63], [1.911, 8.409, 20.74], [1.904, 1.409, 20.74], [2.176, 1.417, 18.616], [5.108, 6.445, 16.596], [0.794, 6.66, 20.446], [-0.277, 6.725, 16.464], [9.818, 3.157, 21.84], [-0.222, 3.245, 16.694], [7.16, 8.408, 20.741], [0.475, 8.407, 22.263], [2.106, 8.495, 18.655], [2.087, 4.78, 12.489], [2.432, 4.385, 10.544], [8.098, 3.128, 14.435], [6.078, 8.245, 16.634], [4.911, 8.405, 14.744], [5.023, -0.476, 13.661], [9.747, 8.64, 14.12], [7.677, 1.208, 12.327], [5.1, 3.254, 16.114], [2.287, 3.16, 16.61], [4.329, 8.322, 12.364], [8.886, 6.604, 14.947], [2.236, 6.741, 16.788], [0.831, 1.596, 14.914], [9.47, 3.181, 10.178], [1.812, 3.135, 14.182], [4.998, 4.166, 12.579]]}, "run_times": ["melt and quench of 2 cells with the learned potential PET-MAD, 64 runs (161 atoms): 1,972 to 5,791 s each on 4 vCPUs (AMD EPYC, Intel Xeon).", "r²SCAN relaxation, 128 runs (161 atoms): 85 to 767 s each on 16 vCPUs (AMD EPYC, Intel Xeon).", "HSE06 single point, 4 runs (161 atoms): 411 to 1,130 s each on 16 vCPUs (AMD EPYC, Intel Xeon)."]}